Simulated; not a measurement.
{"formula": "Y4Sn2Sb", "space_group": "I-42d", "property": "a calculation that gave no result", "of": {"calculation": "magnetocrystalline anisotropy", "settings": {"functional": "r2SCAN", "self-consistent": false}}, "method": {"name": "magnetocrystalline anisotropy, for the crystal as relaxed in r²SCAN", "program": "dft"}, "caution": "The crystal's structure or ground state is in some doubt; see the notes after the results.", "structure": {"cell": {"a": 9.266, "c": 9.275}, "sites": [["Y", "16e", 0.0718, 0.1793, 0.305], ["Sn", "8d", 0.374, 0.25, 0.125], ["Sb", "4a", 0, 0, 0]], "relaxed_in": "r²SCAN", "starting_structure": "a calculated one from the Alexandria database"}, "ground_state": {"method": "r²SCAN", "program": "dft", "energy_above_hull_meV_per_atom": 39, "magnetic_order": "ferromagnetic"}, "notes_on_the_results": {"notes": ["The anisotropy is not settled, since the spins' response to spin–orbit coupling could not be solved.", "The remaining notes are on the crystal's structure and ground state.", "DFT often gives a metal weak moments that the real one lacks, so this one's may not be real."]}, "run_times": {"this_calculation": ["r²SCAN single point with force-theorem magnetic anisotropy, stopped by an error (14 atoms, 5×5×5 k-mesh, spin-polarised): 77 s on 16 vCPUs (AMD EPYC)."]}}